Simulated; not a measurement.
{"formula": "Mg6SeS5", "space_group": "C2/m", "property": "surface energy and band edges", "of": {"face": "(1 1 1)", "termination": "Mg2S2, with Mg2SeS at 1.17 Å beneath it as cut"}, "method": {"name": "r²SCAN on a slab, with HSE06 for the band edges that are marked so", "program": "dft", "known_error": "In our tests on ten faces, ionisation energies were on average 0.4 eV off in HSE06 and 0.8 in r²SCAN, and up to 1.1 and 1.7 too low (MgO), and seven faces' affinities 0.3 and 0.4 eV off on average, and up to 0.9 and 1.2; the surface energy is untested."}, "notes": ["The cut breaks 16.2 Mg–S (2.57 to 2.64 Å) and 3.2 Mg–Se (2.68 Å) bonds per nm², for the two new faces together.", "The slab is bare and stoichiometric. A learned potential (PET-OMat) chose its cut and starting positions, from which r²SCAN relaxed it, with its middle held. A reconstruction may have been missed.", "The remaining notes are on the crystal's structure and ground state.", "The gap in r²SCAN is typically 20 to 30% too narrow, by our tests."], "values": {"surface_energy_J_per_m2": 0.75, "ionisation_energy_eV": 5.6, "electron_affinity_eV": 2.37, "ionisation_energy_hse06_eV": 5.92, "electron_affinity_hse06_eV": 2.38, "gap_at_face_eV": 3.23, "tensile_surface_stress_averaged_over_directions_N_per_m": 0.7, "outer_atoms_move_out_from_slab_middle_A": {"Mg": -0.23, "S": 0.04}}, "structure": {"cell": {"a": 6.43, "b": 11.138, "c": 6.428, "beta": 109.47}, "sites": [["Mg", "4i", 0.2568, 0, 0.7463], ["Mg", "8j", 0.245, 0.3293, 0.7475], ["Se", "2a", 0, 0, 0], ["S", "2d", 0, 0.5, 0.5], ["S", "4g", 0, 0.3336, 0], ["S", "4h", 0, 0.1667, 0.5]], "relaxed_in": "r²SCAN", "starting_structure": "a calculated one from the Alexandria database", "slab": {"atoms": 60, "thickness_A": 17.6, "surface_cell": {"a": 6.43, "b": 9.82, "gamma": 102.6}}}, "ground_state": {"method": "r²SCAN", "program": "dft", "energy_above_hull_meV_per_atom": 9, "magnetic_order": "none"}, "run_times": {"this_property": ["The learned potential PET-OMat, first guess at the structure, which DFT may not use (12 atoms): 10 s on 4 vCPUs (AMD EPYC).", "The learned potential PET-OMat, screening and relaxations of candidate slabs, 3 runs (at most 128 atoms): from 28 s (1 face) to 4.5 min (17 faces) on 16 vCPUs (AMD EPYC), summing to 5.5 min.", "r²SCAN relaxation in a fixed cell, 6 runs (cell with vacuum): from 15 s (36 atoms, 6 k-points, 5 steps) to 52 s (72 atoms, 4 k-points, 4 steps) on 16 vCPUs (AMD EPYC), summing to 2.7 min.", "r²SCAN single point, 7 runs (cell with vacuum): from 12 s (48 atoms, 4 k-points) to 37 s (72 atoms, 6 k-points) on 16 vCPUs (AMD EPYC), summing to 2.5 min.", "r²SCAN single point, 5 runs: from 7 s (12 atoms, 60 k-points) to 38 s (48 atoms, 4 k-points, cell with vacuum) on 4 vCPUs (AMD EPYC), summing to 95 s.", "r²SCAN single point with band energies, 3 runs (cell with vacuum): from 42 s (60 atoms, 12 k-points, bands at 17 k-points) to 46 s (72 atoms, 6 k-points, bands at 17 k-points) on 16 vCPUs (AMD EPYC), summing to 2.2 min.", "r²SCAN single point with band energies, 2 runs (12 atoms, bands at 1 k-point): 5 s (3×3×3 k-mesh) and 8 s (36 k-points) on 4 vCPUs (AMD EPYC).", "HSE06 single point with band energies (12 atoms, 3×3×3 k-mesh, bands at 3 k-points): 12 s on 16 vCPUs (AMD EPYC).", "HSE06 single point, 3 runs (4 k-points, cell with vacuum): from 9.8 min (36 atoms) to 19 min (48 atoms) on 16 vCPUs (AMD EPYC), summing to 46 min.", "Together these used 16 vCPU-hours.", "These runs were for 3 cuts of its faces together."]}}